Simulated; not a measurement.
{"material": "amorphous Ti₀.₈Si₀.₂O₂ on GaN", "family": "amorphous insulators on GaN and silicon carbide", "design": {"channel": "GaN", "host": "Ti", "guest": "Si", "share": 0.2, "nitrogen": 0}, "what": "one periodic stack of amorphous Ti₀.₈Si₀.₂O₂ and GaN(0001), with two interfaces", "formula": "Ga120Ti28H18N120O79Si7", "method": "Quenched from the melt with the learned potential PET-MAD, and partly relaxed in r²SCAN with the channel's inner planes held. The barriers use this stack's line-up, HSE06 edges for the channel, and dielectric-dependent PBE0 edges for the vibrating glass. The channel is two mirrored halves, whose backs are capped with hydrogen and face each other across a gap.", "check_against_measurements": {"summary": "Barriers for holes were compared with 18 photoemission values from three groups, mostly of simple oxides on GaN. A change of insulator within one group's values was 0.63 eV off, against 1.03 eV for predicting no change, but among the metal oxides alone it was hardly better than predicting no change. Barriers for electrons failed the same check (1.6 eV off, no better than no change), and oxynitrides, the interface's own dipole and the other properties are unchecked.", "properties": {"barrier for holes": {"bar": "missed, with an error in a change of 0.63 eV, where 0.5 was allowed and predicting no change gives 1.03", "least_change_taken_as_resolved": "0.65 eV"}}, "failed": {"barrier for electrons": "an error in a change of 1.63 eV, against a bar of 0.50 and 1.60 for predicting no change"}}, "caveats": ["The hybrid's gaps of these glasses can miss those of real films by about 2 eV either way. Silica's is 9.9 eV against a measured 8.9 (Afanas'ev and Stesmans, 2000), and MgO's barriers on GaN are 2.3 eV for holes and 0.1 for electrons, against a measured 1.2 and 2.8 (Supardan and colleagues, 2019)."], "caution": "Some of these results are doubtful; see the notes after them.", "against_photoemission": "This very pair wasn't compared. In the check's TiO₂ on GaN, the insulator's conduction edge over the channel's valence edge is 0.53 eV above one group's measured value, and the barrier for holes is 0.34 eV above one group's measured value. This design may miss by another amount.", "quench_ps": 13.8, "barriers_ev": {"electrons": 0.558, "holes": 1.543}, "r2scan_gap_at_one_k_point_ev": 2.179, "largest_force_left_ev_angstrom": 0.087, "structure_from_learned_potential": {"lattice_angstrom": [[9.567, 5.524, 0.0], [-9.567, 5.524, 0.0], [0.0, 0.0, 45.06]], "sites_fractional": [["Ga", 0.997, 0.4956, 0.6212], ["Ga", 0.1687, 0.8337, 0.6229], ["Ga", 0.996, 0.9981, 0.6213], ["Ga", 0.164, 0.3306, 0.6261], ["Ga", 0.3322, 0.6685, 0.6246], ["Ga", 0.3334, 0.1678, 0.6212], ["Ga", 0.5034, 0.4999, 0.6215], ["Ga", 0.6667, 0.8304, 0.6221], ["Ga", 0.5094, 0.9974, 0.6226], ["Ga", 0.663, 0.3308, 0.6225], ["Ga", 0.8345, 0.6631, 0.6217], ["Ga", 0.8327, 0.1661, 0.6207], ["N", 0.1654, 0.6644, 0.6089], ["N", 0.3388, 0.9999, 0.61], ["N", 0.1641, 0.1657, 0.6088], ["N", 0.3325, 0.4997, 0.6111], ["N", 0.4981, 0.826, 0.6076], ["N", 0.4998, 0.3327, 0.607], ["N", 0.6703, 0.6666, 0.6075], ["N", 0.8286, 0.9978, 0.6074], ["N", 0.6658, 0.1669, 0.6074], ["N", 0.8308, 0.4963, 0.6076], ["N", 0.0018, 0.8323, 0.6087], ["N", 0.003, 0.3329, 0.608], ["Ga", 0.167, 0.6664, 0.5654], ["Ga", 0.3346, 0.0, 0.5657], ["Ga", 0.1662, 0.1674, 0.5654], ["Ga", 0.3326, 0.5, 0.5664], ["Ga", 0.4996, 0.8319, 0.5649], ["Ga", 0.5007, 0.3335, 0.5645], ["Ga", 0.6672, 0.6669, 0.5647], ["Ga", 0.8321, 0.9995, 0.5646], ["Ga", 0.6663, 0.1668, 0.5647], ["Ga", 0.8326, 0.4992, 0.5647], ["Ga", 0.0003, 0.833, 0.5651], ["Ga", 0.0011, 0.3334, 0.5651], ["N", 0.0, 0.5, 0.5508], ["N", 0.1667, 0.8333, 0.5508], ["N", 0.0, 0.0, 0.5508], ["N", 0.1667, 0.3333, 0.5508], ["N", 0.3333, 0.6667, 0.5508], ["N", 0.3333, 0.1667, 0.5508], ["N", 0.5, 0.5, 0.5508], ["N", 0.6667, 0.8333, 0.5508], ["N", 0.5, 0.0, 0.5508], ["N", 0.6667, 0.3333, 0.5508], ["N", 0.8333, 0.6667, 0.5508], ["N", 0.8333, 0.1667, 0.5508], ["Ga", 0.0, 0.5, 0.5074], ["Ga", 0.1667, 0.8333, 0.5074], ["Ga", 0.0, 0.0, 0.5074], ["Ga", 0.1667, 0.3333, 0.5074], ["Ga", 0.3333, 0.6667, 0.5074], ["Ga", 0.3333, 0.1667, 0.5074], ["Ga", 0.5, 0.5, 0.5074], ["Ga", 0.6667, 0.8333, 0.5074], ["Ga", 0.5, 0.0, 0.5074], ["Ga", 0.6667, 0.3333, 0.5074], ["Ga", 0.8333, 0.6667, 0.5074], ["Ga", 0.8333, 0.1667, 0.5074], ["N", 0.1667, 0.6667, 0.4932], ["N", 0.3333, 1.0, 0.4932], ["N", 0.1667, 0.1667, 0.4932], ["N", 0.3333, 0.5, 0.4932], ["N", 0.5, 0.8333, 0.4932], ["N", 0.5, 0.3333, 0.4932], ["N", 0.6667, 0.6667, 0.4932], ["N", 0.8333, 1.0, 0.4932], ["N", 0.6667, 0.1667, 0.4932], ["N", 0.8333, 0.5, 0.4932], ["N", 0.0, 0.8333, 0.4932], ["N", 1.0, 0.3333, 0.4932], ["Ga", 0.1667, 0.6667, 0.4498], ["Ga", 0.3333, 1.0, 0.4498], ["Ga", 0.1667, 0.1667, 0.4498], ["Ga", 0.3333, 0.5, 0.4498], ["Ga", 0.5, 0.8333, 0.4498], ["Ga", 0.5, 0.3333, 0.4498], ["Ga", 0.6667, 0.6667, 0.4498], ["Ga", 0.8333, 1.0, 0.4498], ["Ga", 0.6667, 0.1667, 0.4498], ["Ga", 0.8333, 0.5, 0.4498], ["Ga", 0.0, 0.8333, 0.4498], ["Ga", 1.0, 0.3333, 0.4498], ["N", 0.0, 0.5, 0.4355], ["N", 0.1667, 0.8333, 0.4355], ["N", 0.0, 0.0, 0.4355], ["N", 0.1667, 0.3333, 0.4355], ["N", 0.3333, 0.6667, 0.4355], ["N", 0.3333, 0.1667, 0.4355], ["N", 0.5, 0.5, 0.4355], ["N", 0.6667, 0.8333, 0.4355], ["N", 0.5, 0.0, 0.4355], ["N", 0.6667, 0.3333, 0.4355], ["N", 0.8333, 0.6667, 0.4355], ["N", 0.8333, 0.1667, 0.4355], ["Ga", 0.0, 0.5, 0.3921], ["Ga", 0.1667, 0.8333, 0.3921], ["Ga", 0.0, 0.0, 0.3921], ["Ga", 0.1667, 0.3333, 0.3921], ["Ga", 0.3333, 0.6667, 0.3921], ["Ga", 0.3333, 0.1667, 0.3921], ["Ga", 0.5, 0.5, 0.3921], ["Ga", 0.6667, 0.8333, 0.3921], ["Ga", 0.5, 0.0, 0.3921], ["Ga", 0.6667, 0.3333, 0.3921], ["Ga", 0.8333, 0.6667, 0.3921], ["Ga", 0.8333, 0.1667, 0.3921], ["N", 0.1667, 0.6667, 0.3779], ["N", 0.3333, 1.0, 0.3779], ["N", 0.1667, 0.1667, 0.3779], ["N", 0.3333, 0.5, 0.3779], ["N", 0.5, 0.8333, 0.3779], ["N", 0.5, 0.3333, 0.3779], ["N", 0.6667, 0.6667, 0.3779], ["N", 0.8333, 1.0, 0.3779], ["N", 0.6667, 0.1667, 0.3779], ["N", 0.8333, 0.5, 0.3779], ["N", 0.0, 0.8333, 0.3779], ["N", 1.0, 0.3333, 0.3779], ["H", 0.3333, 1.0, 0.3553], ["H", 0.1667, 0.1667, 0.3553], ["H", 0.3333, 0.5, 0.3553], ["H", 0.5, 0.8333, 0.3553], ["H", 0.6667, 0.6667, 0.3553], ["H", 0.6667, 0.1667, 0.3553], ["H", 0.8333, 0.5, 0.3553], ["H", 0.0, 0.8333, 0.3553], ["H", 1.0, 0.3333, 0.3553], ["Ga", 1.0, 0.5046, 0.0024], ["Ga", 0.1649, 0.8361, 0.0007], ["Ga", 0.0021, 0.0043, 0.0003], ["Ga", 0.1653, 0.3352, 1.0], ["Ga", 0.3322, 0.6728, 0.9993], ["Ga", 0.333, 0.1706, 0.0001], ["Ga", 0.5023, 0.5047, 0.9999], ["Ga", 0.6667, 0.8353, 0.9983], ["Ga", 0.4984, 0.0012, 0.0024], ["Ga", 0.6635, 0.3346, 0.0013], ["Ga", 0.8352, 0.6729, 0.9996], ["Ga", 0.8287, 0.1729, 0.9978], ["N", 0.1664, 0.6712, 0.0155], ["N", 0.3306, 0.0049, 0.0149], ["N", 0.1686, 0.1705, 0.0149], ["N", 0.3334, 0.5046, 0.0127], ["N", 0.5026, 0.8347, 0.0147], ["N", 0.4981, 0.3351, 0.0146], ["N", 0.6679, 0.6706, 0.014], ["N", 0.8333, 0.0063, 0.0121], ["N", 0.6643, 0.1698, 0.0149], ["N", 0.8282, 0.502, 0.0142], ["N", 0.0008, 0.8379, 0.0151], ["N", 0.9978, 0.3344, 0.0138], ["Ga", 0.1674, 0.6678, 0.058], ["Ga", 0.3325, 0.0008, 0.0578], ["Ga", 0.1672, 0.1669, 0.0577], ["Ga", 0.3334, 0.5009, 0.0568], ["Ga", 0.5007, 0.8328, 0.0575], ["Ga", 0.4995, 0.3332, 0.0578], ["Ga", 0.6672, 0.6676, 0.0571], ["Ga", 0.833, 0.0009, 0.0564], ["Ga", 0.6669, 0.1671, 0.0579], ["Ga", 0.8324, 0.5007, 0.0576], ["Ga", 0.0005, 0.8339, 0.0578], ["Ga", 0.9995, 0.3326, 0.0573], ["N", 0.0, 0.5, 0.0718], ["N", 0.1667, 0.8333, 0.0718], ["N", 0.0, 0.0, 0.0718], ["N", 0.1667, 0.3333, 0.0718], ["N", 0.3333, 0.6667, 0.0718], ["N", 0.3333, 0.1667, 0.0718], ["N", 0.5, 0.5, 0.0718], ["N", 0.6667, 0.8333, 0.0718], ["N", 0.5, 0.0, 0.0718], ["N", 0.6667, 0.3333, 0.0718], ["N", 0.8333, 0.6667, 0.0718], ["N", 0.8333, 0.1667, 0.0718], ["Ga", 0.0, 0.5, 0.1153], ["Ga", 0.1667, 0.8333, 0.1153], ["Ga", 0.0, 0.0, 0.1153], ["Ga", 0.1667, 0.3333, 0.1153], ["Ga", 0.3333, 0.6667, 0.1153], ["Ga", 0.3333, 0.1667, 0.1153], ["Ga", 0.5, 0.5, 0.1153], ["Ga", 0.6667, 0.8333, 0.1153], ["Ga", 0.5, 0.0, 0.1153], ["Ga", 0.6667, 0.3333, 0.1153], ["Ga", 0.8333, 0.6667, 0.1153], ["Ga", 0.8333, 0.1667, 0.1153], ["N", 0.1667, 0.6667, 0.1295], ["N", 0.3333, 1.0, 0.1295], ["N", 0.1667, 0.1667, 0.1295], ["N", 0.3333, 0.5, 0.1295], ["N", 0.5, 0.8333, 0.1295], ["N", 0.5, 0.3333, 0.1295], ["N", 0.6667, 0.6667, 0.1295], ["N", 0.8333, 1.0, 0.1295], ["N", 0.6667, 0.1667, 0.1295], ["N", 0.8333, 0.5, 0.1295], ["N", 0.0, 0.8333, 0.1295], ["N", 1.0, 0.3333, 0.1295], ["Ga", 0.1667, 0.6667, 0.1729], ["Ga", 0.3333, 1.0, 0.1729], ["Ga", 0.1667, 0.1667, 0.1729], ["Ga", 0.3333, 0.5, 0.1729], ["Ga", 0.5, 0.8333, 0.1729], ["Ga", 0.5, 0.3333, 0.1729], ["Ga", 0.6667, 0.6667, 0.1729], ["Ga", 0.8333, 1.0, 0.1729], ["Ga", 0.6667, 0.1667, 0.1729], ["Ga", 0.8333, 0.5, 0.1729], ["Ga", 0.0, 0.8333, 0.1729], ["Ga", 1.0, 0.3333, 0.1729], ["N", 0.0, 0.5, 0.1871], ["N", 0.1667, 0.8333, 0.1871], ["N", 0.0, 0.0, 0.1871], ["N", 0.1667, 0.3333, 0.1871], ["N", 0.3333, 0.6667, 0.1871], ["N", 0.3333, 0.1667, 0.1871], ["N", 0.5, 0.5, 0.1871], ["N", 0.6667, 0.8333, 0.1871], ["N", 0.5, 0.0, 0.1871], ["N", 0.6667, 0.3333, 0.1871], ["N", 0.8333, 0.6667, 0.1871], ["N", 0.8333, 0.1667, 0.1871], ["Ga", 0.0, 0.5, 0.2306], ["Ga", 0.1667, 0.8333, 0.2306], ["Ga", 0.0, 0.0, 0.2306], ["Ga", 0.1667, 0.3333, 0.2306], ["Ga", 0.3333, 0.6667, 0.2306], ["Ga", 0.3333, 0.1667, 0.2306], ["Ga", 0.5, 0.5, 0.2306], ["Ga", 0.6667, 0.8333, 0.2306], ["Ga", 0.5, 0.0, 0.2306], ["Ga", 0.6667, 0.3333, 0.2306], ["Ga", 0.8333, 0.6667, 0.2306], ["Ga", 0.8333, 0.1667, 0.2306], ["N", 0.1667, 0.6667, 0.2448], ["N", 0.3333, 1.0, 0.2448], ["N", 0.1667, 0.1667, 0.2448], ["N", 0.3333, 0.5, 0.2448], ["N", 0.5, 0.8333, 0.2448], ["N", 0.5, 0.3333, 0.2448], ["N", 0.6667, 0.6667, 0.2448], ["N", 0.8333, 1.0, 0.2448], ["N", 0.6667, 0.1667, 0.2448], ["N", 0.8333, 0.5, 0.2448], ["N", 0.0, 0.8333, 0.2448], ["N", 1.0, 0.3333, 0.2448], ["H", 0.3333, 1.0, 0.2674], ["H", 0.1667, 0.1667, 0.2674], ["H", 0.3333, 0.5, 0.2674], ["H", 0.5, 0.8333, 0.2674], ["H", 0.6667, 0.6667, 0.2674], ["H", 0.6667, 0.1667, 0.2674], ["H", 0.8333, 0.5, 0.2674], ["H", 0.0, 0.8333, 0.2674], ["H", 1.0, 0.3333, 0.2674], ["O", 0.6566, 0.7862, 0.6635], ["O", 0.4972, 0.9942, 0.8654], ["O", 0.4943, 0.6694, 0.7111], ["O", 0.6388, 0.4651, 0.789], ["O", 0.2158, 0.7363, 0.7755], ["Ti", 0.9623, 0.6089, 0.6894], ["O", 0.5979, 0.1356, 0.9141], ["O", 0.037, 0.1154, 0.7124], ["O", 0.1577, 0.298, 0.9603], ["O", 0.4526, 0.7701, 0.833], ["O", 0.9203, 0.6595, 0.7645], ["O", 0.6527, 0.3171, 0.6639], ["O", 0.034, 0.0273, 0.7999], ["O", 0.6596, 0.2414, 0.7621], ["O", 0.4323, 0.2412, 0.8056], ["O", 0.7136, 0.7743, 0.7609], ["Ti", 0.701, 0.8191, 0.9194], ["Ti", 0.547, 0.8477, 0.6877], ["Ti", 0.2193, 0.105, 0.8129], ["O", 0.1619, 0.3659, 0.7476], ["O", 0.9898, 0.5213, 0.9632], ["O", 0.0235, 0.8267, 0.8607], ["O", 0.0418, 0.0146, 0.9601], ["Ti", 0.6126, 0.2676, 0.7979], ["O", 0.5251, 0.9273, 0.7577], ["Ti", 0.8831, 0.9687, 0.6958], ["O", 0.7092, 0.94, 0.8027], ["O", 0.1305, 0.2408, 0.9017], ["Ti", 0.3527, 0.5842, 0.8373], ["O", 0.9846, 0.6038, 0.8214], ["Si", 0.2612, 0.7827, 0.6858], ["O", 0.3465, 0.3829, 0.7089], ["O", 0.9751, 0.4212, 0.772], ["O", 0.5922, 0.6509, 0.8972], ["O", 0.1268, 0.4805, 0.9155], ["O", 0.9636, 0.4864, 0.662], ["O", 0.3396, 0.7142, 0.6659], ["Ti", 0.6919, 0.656, 0.686], ["O", 0.3457, 0.2098, 0.6609], ["O", 0.3595, 0.0334, 0.7547], ["O", 0.8828, 0.8687, 0.9099], ["Ti", 0.5046, 0.0814, 0.7282], ["O", 0.0164, 0.6931, 0.9127], ["Si", 0.5033, 0.3502, 0.9438], ["Ti", 0.4466, 0.4155, 0.7967], ["O", 0.4724, 0.2052, 0.7118], ["O", 0.0073, 0.3524, 0.8675], ["O", 0.7518, 0.3263, 0.8245], ["O", 0.1497, 0.0113, 0.9118], ["Ti", 0.5624, 0.5046, 0.8776], ["O", 0.915, 0.9997, 0.8561], ["O", 0.6728, 0.8228, 0.9577], ["Ti", 0.3511, 0.9189, 0.7828], ["Ti", 0.0586, 0.9924, 0.8765], ["Ti", 0.8929, 0.6739, 0.8429], ["O", 0.6969, 0.1803, 0.7131], ["O", 0.8429, 0.7941, 0.707], ["Ti", 0.0078, 0.8292, 0.9342], ["O", 0.3677, 0.8743, 0.9134], ["O", 0.137, 0.6773, 0.7079], ["O", 0.7049, 0.9427, 0.7124], ["Si", 0.7143, 0.2465, 0.9362], ["O", 0.5077, 0.3701, 0.908], ["O", 0.6266, 0.3119, 0.9568], ["O", 0.8358, 0.1932, 0.6605], ["O", 0.2475, 0.2933, 0.7979], ["O", 0.571, 0.97, 0.6591], ["O", 0.7312, 0.5496, 0.8643], ["O", 0.7897, 0.1941, 0.9589], ["O", 0.4012, 0.904, 0.7037], ["Ti", 0.8033, 0.3048, 0.6826], ["O", 0.8467, 0.4742, 0.7116], ["Ti", 0.8915, 0.0297, 0.8188], ["O", 0.6074, 0.5191, 0.7163], ["O", 0.4673, 0.987, 0.9631], ["Ti", 0.8751, 0.2756, 0.8395], ["Si", 0.5228, 0.9799, 0.9002], ["O", 0.4478, 0.5093, 0.7625], ["Ti", 0.1255, 0.3596, 0.7849], ["O", 0.3523, 0.2145, 0.9557], ["Si", 0.4645, 0.5248, 0.7265], ["Ti", 0.5757, 0.9653, 0.8333], ["Ti", 0.8427, 0.2758, 0.7441], ["Ti", 0.1258, 0.3005, 0.7058], ["O", 0.8338, 0.1209, 0.7577], ["O", 0.1495, 0.3337, 0.6666], ["O", 0.8797, 0.7201, 0.9605], ["Ti", 0.7642, 0.6584, 0.7775], ["O", 0.9704, 0.2302, 0.8113], ["O", 0.202, 0.115, 0.8515], ["O", 0.3218, 0.7071, 0.9602], ["O", 0.6311, 0.9206, 0.903], ["O", 0.1696, 0.8242, 0.6638], ["O", 0.7577, 0.0993, 0.8473], ["Si", 0.1366, 0.3844, 0.8901], ["Ti", 0.0358, 0.6083, 0.7824], ["O", 0.2268, 0.5205, 0.8075], ["O", 0.544, 0.5006, 0.6613], ["Ti", 0.1651, 0.1703, 0.938], ["O", 0.5303, 0.4894, 0.9603], ["O", 0.9504, 0.9828, 0.6602], ["Ti", 0.9932, 0.5241, 0.9251], ["O", 0.247, 0.9576, 0.8081], ["O", 0.8196, 0.7352, 0.8142], ["O", 0.8318, 0.6447, 0.6634], ["O", 0.8209, 0.3751, 0.9155], ["O", 0.5245, 0.0543, 0.8069], ["Si", 0.3346, 0.8514, 0.9487], ["O", 0.1877, 0.8511, 0.9588], ["Ti", 0.4701, 0.3297, 0.6849], ["O", 0.2814, 0.4874, 0.8716], ["O", 0.4773, 0.5113, 0.8336], ["O", 0.9623, 0.3211, 0.7114], ["Ti", 0.6877, 0.9315, 0.7594]]}, "structure_after_r2scan": {"lattice_angstrom": [[9.567, 5.524, 0.0], [-9.567, 5.524, 0.0], [0.0, 0.0, 45.06]], "sites_fractional": [["Ga", 0.9974, 0.4949, 0.6212], ["Ga", 0.1705, 0.8339, 0.623], ["Ga", 0.9957, 0.9967, 0.622], ["Ga", 0.1649, 0.33, 0.6259], ["Ga", 0.3328, 0.6675, 0.6246], ["Ga", 0.3338, 0.166, 0.6212], ["Ga", 0.5045, 0.4987, 0.6219], ["Ga", 0.6665, 0.8282, 0.6218], ["Ga", 0.51, 0.9963, 0.6226], ["Ga", 0.6635, 0.3293, 0.6226], ["Ga", 0.8349, 0.6617, 0.6222], ["Ga", 0.8337, 0.1652, 0.6204], ["N", 0.1661, 0.6639, 0.6091], ["N", 0.3401, 0.9995, 0.6096], ["N", 0.1643, 0.1642, 0.6091], ["N", 0.3338, 0.4991, 0.6112], ["N", 0.4987, 0.8253, 0.6076], ["N", 0.5003, 0.3317, 0.6072], ["N", 0.6709, 0.6648, 0.6076], ["N", 0.8291, 0.9964, 0.6075], ["N", 0.6666, 0.1659, 0.6074], ["N", 0.831, 0.4951, 0.6077], ["N", 0.0023, 0.8315, 0.6091], ["N", 0.0041, 0.3327, 0.608], ["Ga", 0.167, 0.6663, 0.5654], ["Ga", 0.3348, 0.0001, 0.5656], ["Ga", 0.1661, 0.1671, 0.5655], ["Ga", 0.3329, 0.5, 0.5664], ["Ga", 0.4996, 0.832, 0.5649], ["Ga", 0.5007, 0.3335, 0.5646], ["Ga", 0.6674, 0.6666, 0.5648], ["Ga", 0.8323, 0.9993, 0.5646], ["Ga", 0.6663, 0.1668, 0.5647], ["Ga", 0.8326, 0.4992, 0.5648], ["Ga", 0.0003, 0.833, 0.5654], ["Ga", 0.0013, 0.3335, 0.565], ["N", 0.0, 0.5, 0.5508], ["N", 0.1667, 0.8333, 0.5508], ["N", 0.0, 0.0, 0.5508], ["N", 0.1667, 0.3333, 0.5508], ["N", 0.3333, 0.6667, 0.5508], ["N", 0.3333, 0.1667, 0.5508], ["N", 0.5, 0.5, 0.5508], ["N", 0.6667, 0.8333, 0.5508], ["N", 0.5, 0.0, 0.5508], ["N", 0.6667, 0.3333, 0.5508], ["N", 0.8333, 0.6667, 0.5508], ["N", 0.8333, 0.1667, 0.5508], ["Ga", 0.0, 0.5, 0.5074], ["Ga", 0.1667, 0.8333, 0.5074], ["Ga", 0.0, 0.0, 0.5074], ["Ga", 0.1667, 0.3333, 0.5074], ["Ga", 0.3333, 0.6667, 0.5074], ["Ga", 0.3333, 0.1667, 0.5074], ["Ga", 0.5, 0.5, 0.5074], ["Ga", 0.6667, 0.8333, 0.5074], ["Ga", 0.5, 0.0, 0.5074], ["Ga", 0.6667, 0.3333, 0.5074], ["Ga", 0.8333, 0.6667, 0.5074], ["Ga", 0.8333, 0.1667, 0.5074], ["N", 0.1667, 0.6667, 0.4932], ["N", 0.3333, 1.0, 0.4932], ["N", 0.1667, 0.1667, 0.4932], ["N", 0.3333, 0.5, 0.4932], ["N", 0.5, 0.8333, 0.4932], ["N", 0.5, 0.3333, 0.4932], ["N", 0.6667, 0.6667, 0.4932], ["N", 0.8333, 1.0, 0.4932], ["N", 0.6667, 0.1667, 0.4932], ["N", 0.8333, 0.5, 0.4932], ["N", 0.0, 0.8333, 0.4932], ["N", 1.0, 0.3333, 0.4932], ["Ga", 0.1667, 0.6667, 0.4498], ["Ga", 0.3333, 1.0, 0.4498], ["Ga", 0.1667, 0.1667, 0.4498], ["Ga", 0.3333, 0.5, 0.4498], ["Ga", 0.5, 0.8333, 0.4498], ["Ga", 0.5, 0.3333, 0.4498], ["Ga", 0.6667, 0.6667, 0.4498], ["Ga", 0.8333, 1.0, 0.4498], ["Ga", 0.6667, 0.1667, 0.4498], ["Ga", 0.8333, 0.5, 0.4498], ["Ga", 0.0, 0.8333, 0.4498], ["Ga", 1.0, 0.3333, 0.4498], ["N", 0.0, 0.5, 0.4355], ["N", 0.1667, 0.8333, 0.4355], ["N", 0.0, 0.0, 0.4355], ["N", 0.1667, 0.3333, 0.4355], ["N", 0.3333, 0.6667, 0.4355], ["N", 0.3333, 0.1667, 0.4355], ["N", 0.5, 0.5, 0.4355], ["N", 0.6667, 0.8333, 0.4355], ["N", 0.5, 0.0, 0.4355], ["N", 0.6667, 0.3333, 0.4355], ["N", 0.8333, 0.6667, 0.4355], ["N", 0.8333, 0.1667, 0.4355], ["Ga", 0.0, 0.5, 0.3921], ["Ga", 0.1667, 0.8333, 0.3921], ["Ga", 0.0, 0.0, 0.3921], ["Ga", 0.1667, 0.3333, 0.3921], ["Ga", 0.3333, 0.6667, 0.3921], ["Ga", 0.3333, 0.1667, 0.3921], ["Ga", 0.5, 0.5, 0.3921], ["Ga", 0.6667, 0.8333, 0.3921], ["Ga", 0.5, 0.0, 0.3921], ["Ga", 0.6667, 0.3333, 0.3921], ["Ga", 0.8333, 0.6667, 0.3921], ["Ga", 0.8333, 0.1667, 0.3921], ["N", 0.1667, 0.6667, 0.3779], ["N", 0.3333, 1.0, 0.3779], ["N", 0.1667, 0.1667, 0.3779], ["N", 0.3333, 0.5, 0.3779], ["N", 0.5, 0.8333, 0.3779], ["N", 0.5, 0.3333, 0.3779], ["N", 0.6667, 0.6667, 0.3779], ["N", 0.8333, 1.0, 0.3779], ["N", 0.6667, 0.1667, 0.3779], ["N", 0.8333, 0.5, 0.3779], ["N", 0.0, 0.8333, 0.3779], ["N", 1.0, 0.3333, 0.3779], ["H", 0.3333, 1.0, 0.3553], ["H", 0.1667, 0.1667, 0.3553], ["H", 0.3333, 0.5, 0.3553], ["H", 0.5, 0.8333, 0.3553], ["H", 0.6667, 0.6667, 0.3553], ["H", 0.6667, 0.1667, 0.3553], ["H", 0.8333, 0.5, 0.3553], ["H", 0.0, 0.8333, 0.3553], ["H", 1.0, 0.3333, 0.3553], ["Ga", 0.0003, 0.5042, 0.0027], ["Ga", 0.1657, 0.836, 0.0007], ["Ga", 0.0024, 0.0036, 0.0001], ["Ga", 0.1651, 0.3339, 0.9999], ["Ga", 0.3324, 0.6725, 0.9993], ["Ga", 0.3328, 0.1696, 0.0], ["Ga", 0.5026, 0.5038, 0.9996], ["Ga", 0.6666, 0.8341, 0.9982], ["Ga", 0.4986, 0.0007, 0.0024], ["Ga", 0.6634, 0.3334, 0.0015], ["Ga", 0.8353, 0.6721, 0.9997], ["Ga", 0.829, 0.1725, 0.9981], ["N", 0.167, 0.6712, 0.0156], ["N", 0.3309, 0.0044, 0.0149], ["N", 0.1687, 0.1696, 0.0148], ["N", 0.3337, 0.5039, 0.0124], ["N", 0.5031, 0.8344, 0.0146], ["N", 0.4982, 0.3343, 0.0145], ["N", 0.6678, 0.6695, 0.0139], ["N", 0.8335, 0.0055, 0.0119], ["N", 0.6646, 0.1692, 0.015], ["N", 0.8283, 0.5012, 0.0142], ["N", 0.0015, 0.8375, 0.015], ["N", 0.9984, 0.334, 0.0139], ["Ga", 0.1675, 0.6679, 0.0581], ["Ga", 0.3325, 0.0008, 0.0579], ["Ga", 0.1672, 0.1668, 0.0577], ["Ga", 0.3334, 0.5008, 0.0567], ["Ga", 0.5008, 0.8329, 0.0575], ["Ga", 0.4994, 0.3331, 0.0577], ["Ga", 0.667, 0.6674, 0.0571], ["Ga", 0.833, 0.0007, 0.0564], ["Ga", 0.6668, 0.167, 0.0579], ["Ga", 0.8322, 0.5005, 0.0577], ["Ga", 0.0006, 0.834, 0.0577], ["Ga", 0.9996, 0.3326, 0.0573], ["N", 0.0, 0.5, 0.0718], ["N", 0.1667, 0.8333, 0.0718], ["N", 0.0, 0.0, 0.0718], ["N", 0.1667, 0.3333, 0.0718], ["N", 0.3333, 0.6667, 0.0718], ["N", 0.3333, 0.1667, 0.0718], ["N", 0.5, 0.5, 0.0718], ["N", 0.6667, 0.8333, 0.0718], ["N", 0.5, 0.0, 0.0718], ["N", 0.6667, 0.3333, 0.0718], ["N", 0.8333, 0.6667, 0.0718], ["N", 0.8333, 0.1667, 0.0718], ["Ga", 0.0, 0.5, 0.1153], ["Ga", 0.1667, 0.8333, 0.1153], ["Ga", 0.0, 0.0, 0.1153], ["Ga", 0.1667, 0.3333, 0.1153], ["Ga", 0.3333, 0.6667, 0.1153], ["Ga", 0.3333, 0.1667, 0.1153], ["Ga", 0.5, 0.5, 0.1153], ["Ga", 0.6667, 0.8333, 0.1153], ["Ga", 0.5, 0.0, 0.1153], ["Ga", 0.6667, 0.3333, 0.1153], ["Ga", 0.8333, 0.6667, 0.1153], ["Ga", 0.8333, 0.1667, 0.1153], ["N", 0.1667, 0.6667, 0.1295], ["N", 0.3333, 1.0, 0.1295], ["N", 0.1667, 0.1667, 0.1295], ["N", 0.3333, 0.5, 0.1295], ["N", 0.5, 0.8333, 0.1295], ["N", 0.5, 0.3333, 0.1295], ["N", 0.6667, 0.6667, 0.1295], ["N", 0.8333, 1.0, 0.1295], ["N", 0.6667, 0.1667, 0.1295], ["N", 0.8333, 0.5, 0.1295], ["N", 0.0, 0.8333, 0.1295], ["N", 1.0, 0.3333, 0.1295], ["Ga", 0.1667, 0.6667, 0.1729], ["Ga", 0.3333, 1.0, 0.1729], ["Ga", 0.1667, 0.1667, 0.1729], ["Ga", 0.3333, 0.5, 0.1729], ["Ga", 0.5, 0.8333, 0.1729], ["Ga", 0.5, 0.3333, 0.1729], ["Ga", 0.6667, 0.6667, 0.1729], ["Ga", 0.8333, 1.0, 0.1729], ["Ga", 0.6667, 0.1667, 0.1729], ["Ga", 0.8333, 0.5, 0.1729], ["Ga", 0.0, 0.8333, 0.1729], ["Ga", 1.0, 0.3333, 0.1729], ["N", 0.0, 0.5, 0.1871], ["N", 0.1667, 0.8333, 0.1871], ["N", 0.0, 0.0, 0.1871], ["N", 0.1667, 0.3333, 0.1871], ["N", 0.3333, 0.6667, 0.1871], ["N", 0.3333, 0.1667, 0.1871], ["N", 0.5, 0.5, 0.1871], ["N", 0.6667, 0.8333, 0.1871], ["N", 0.5, 0.0, 0.1871], ["N", 0.6667, 0.3333, 0.1871], ["N", 0.8333, 0.6667, 0.1871], ["N", 0.8333, 0.1667, 0.1871], ["Ga", 0.0, 0.5, 0.2306], ["Ga", 0.1667, 0.8333, 0.2306], ["Ga", 0.0, 0.0, 0.2306], ["Ga", 0.1667, 0.3333, 0.2306], ["Ga", 0.3333, 0.6667, 0.2306], ["Ga", 0.3333, 0.1667, 0.2306], ["Ga", 0.5, 0.5, 0.2306], ["Ga", 0.6667, 0.8333, 0.2306], ["Ga", 0.5, 0.0, 0.2306], ["Ga", 0.6667, 0.3333, 0.2306], ["Ga", 0.8333, 0.6667, 0.2306], ["Ga", 0.8333, 0.1667, 0.2306], ["N", 0.1667, 0.6667, 0.2448], ["N", 0.3333, 1.0, 0.2448], ["N", 0.1667, 0.1667, 0.2448], ["N", 0.3333, 0.5, 0.2448], ["N", 0.5, 0.8333, 0.2448], ["N", 0.5, 0.3333, 0.2448], ["N", 0.6667, 0.6667, 0.2448], ["N", 0.8333, 1.0, 0.2448], ["N", 0.6667, 0.1667, 0.2448], ["N", 0.8333, 0.5, 0.2448], ["N", 0.0, 0.8333, 0.2448], ["N", 1.0, 0.3333, 0.2448], ["H", 0.3333, 1.0, 0.2674], ["H", 0.1667, 0.1667, 0.2674], ["H", 0.3333, 0.5, 0.2674], ["H", 0.5, 0.8333, 0.2674], ["H", 0.6667, 0.6667, 0.2674], ["H", 0.6667, 0.1667, 0.2674], ["H", 0.8333, 0.5, 0.2674], ["H", 0.0, 0.8333, 0.2674], ["H", 1.0, 0.3333, 0.2674], ["O", 0.6498, 0.7786, 0.6628], ["O", 0.5022, 0.9915, 0.8653], ["O", 0.5043, 0.6619, 0.7106], ["O", 0.6313, 0.4437, 0.7878], ["O", 0.2116, 0.722, 0.7752], ["Ti", 0.9592, 0.6041, 0.6897], ["O", 0.6044, 0.1317, 0.914], ["O", 0.0482, 0.1122, 0.7135], ["O", 0.1551, 0.2933, 0.9603], ["O", 0.4593, 0.7635, 0.8335], ["O", 0.9137, 0.6459, 0.7633], ["O", 0.6532, 0.3135, 0.6641], ["O", 0.0258, 0.0145, 0.7989], ["O", 0.6565, 0.2221, 0.762], ["O", 0.4264, 0.2263, 0.8066], ["O", 0.7105, 0.762, 0.761], ["Ti", 0.6964, 0.8068, 0.9193], ["Ti", 0.5506, 0.8459, 0.6872], ["Ti", 0.211, 0.0903, 0.8115], ["O", 0.1708, 0.3739, 0.7464], ["O", 0.9926, 0.5233, 0.9635], ["O", 0.0165, 0.81, 0.859], ["O", 0.041, 0.0115, 0.9598], ["Ti", 0.6056, 0.2512, 0.7976], ["O", 0.5259, 0.9149, 0.7578], ["Ti", 0.8905, 0.9657, 0.6974], ["O", 0.7106, 0.9333, 0.8027], ["O", 0.1315, 0.244, 0.9017], ["Ti", 0.3591, 0.577, 0.8374], ["O", 0.9849, 0.5858, 0.8209], ["Si", 0.2639, 0.781, 0.6858], ["O", 0.351, 0.3751, 0.7089], ["O", 0.9751, 0.4102, 0.7718], ["O", 0.5911, 0.6388, 0.896], ["O", 0.1276, 0.4826, 0.9156], ["O", 0.9639, 0.4837, 0.6621], ["O", 0.3408, 0.7101, 0.6661], ["Ti", 0.6876, 0.6516, 0.6866], ["O", 0.3499, 0.2014, 0.6612], ["O", 0.3605, 0.0244, 0.7551], ["O", 0.8772, 0.858, 0.9097], ["Ti", 0.5086, 0.0765, 0.729], ["O", 0.0182, 0.6945, 0.9128], ["Si", 0.5014, 0.3444, 0.9438], ["Ti", 0.4422, 0.3996, 0.7968], ["O", 0.4756, 0.1999, 0.7127], ["O", 0.0023, 0.3509, 0.868], ["O", 0.7467, 0.3177, 0.8235], ["O", 0.1421, 0.0072, 0.9107], ["Ti", 0.5656, 0.492, 0.8772], ["O", 0.9082, 0.9862, 0.8558], ["O", 0.6704, 0.8152, 0.9576], ["Ti", 0.3462, 0.906, 0.7829], ["Ti", 0.0516, 0.9758, 0.8749], ["Ti", 0.8886, 0.6544, 0.8416], ["O", 0.699, 0.1742, 0.7127], ["O", 0.8441, 0.7882, 0.7073], ["Ti", 0.0059, 0.8273, 0.9346], ["O", 0.3697, 0.8749, 0.9134], ["O", 0.1362, 0.6757, 0.7072], ["O", 0.7096, 0.9369, 0.7121], ["Si", 0.716, 0.2457, 0.9364], ["O", 0.5069, 0.3598, 0.9079], ["O", 0.6247, 0.3069, 0.9569], ["O", 0.8375, 0.1914, 0.6601], ["O", 0.2439, 0.2771, 0.7949], ["O", 0.571, 0.9695, 0.6595], ["O", 0.7343, 0.5327, 0.8647], ["O", 0.7928, 0.195, 0.9591], ["O", 0.4035, 0.8968, 0.7045], ["Ti", 0.8058, 0.3014, 0.6825], ["O", 0.8469, 0.4672, 0.7119], ["Ti", 0.8915, 0.0286, 0.8187], ["O", 0.6123, 0.512, 0.7168], ["O", 0.4683, 0.9879, 0.9631], ["Ti", 0.8768, 0.2746, 0.8386], ["Si", 0.5256, 0.976, 0.9002], ["O", 0.4519, 0.502, 0.7628], ["Ti", 0.131, 0.3568, 0.7838], ["O", 0.3498, 0.2102, 0.9555], ["Si", 0.468, 0.516, 0.7267], ["Ti", 0.5778, 0.9582, 0.8333], ["Ti", 0.843, 0.2624, 0.744], ["Ti", 0.1312, 0.2965, 0.7058], ["O", 0.8384, 0.11, 0.7577], ["O", 0.1515, 0.3278, 0.6665], ["O", 0.8775, 0.7162, 0.9607], ["Ti", 0.7552, 0.639, 0.7765], ["O", 0.9776, 0.2302, 0.8116], ["O", 0.195, 0.1022, 0.8502], ["O", 0.3236, 0.7087, 0.9602], ["O", 0.6287, 0.9103, 0.9026], ["O", 0.1816, 0.8318, 0.6636], ["O", 0.7626, 0.0976, 0.8463], ["Si", 0.1335, 0.3848, 0.8902], ["Ti", 0.0304, 0.5965, 0.7814], ["O", 0.2387, 0.5133, 0.8067], ["O", 0.5457, 0.4953, 0.6617], ["Ti", 0.1629, 0.1683, 0.9373], ["O", 0.5281, 0.4843, 0.9599], ["O", 0.9461, 0.9794, 0.6608], ["Ti", 0.9932, 0.5255, 0.9254], ["O", 0.2371, 0.9411, 0.8072], ["O", 0.8051, 0.7071, 0.8137], ["O", 0.8316, 0.6419, 0.6638], ["O", 0.8204, 0.3769, 0.916], ["O", 0.5177, 0.0395, 0.8068], ["Si", 0.3355, 0.8525, 0.9487], ["O", 0.1888, 0.8527, 0.9587], ["Ti", 0.4767, 0.3219, 0.6846], ["O", 0.2767, 0.4857, 0.8711], ["O", 0.4756, 0.4946, 0.8342], ["O", 0.9624, 0.3103, 0.7114], ["Ti", 0.6881, 0.9201, 0.7595]]}, "definitions": "The barrier for holes is the channel's valence edge less the insulator's, and that for electrons is the insulator's conduction edge less the channel's. By our own rule, the glass's valence edge passes over one filled level for every 20 anions, which in oxides usually puts it 0.2 to 0.7 eV under the highest, and with nitrogen can put it further. Its conduction edge passes over up to as many empty levels that are spread over fewer than ten atoms.", "notes_on_the_results": {"known_limit": "Against 12 measured cases on GaN and SiC, ten of this method's conduction edges were within about 0.8 eV, as often high as low. MgO's was about 3 eV too low, and that of an oxide of Al and Ti 1.5 eV too high. So a change in the barrier for electrons between insulators was no better than predicting none. "}, "run_times": ["r²SCAN and HSE06 on the channel's crystal (4 atoms): 11 s on 16 vCPUs (Intel Xeon).", "melt, quench and vibrations of the glass with PET-MAD, 6 runs (105 atoms): 2,420 to 3,205 s each on 4 vCPUs (AMD EPYC).", "r²SCAN relaxation of the glass in the DFT code, 6 runs (105 atoms): 201 to 1,240 s each on 16 vCPUs (AMD EPYC, Intel Xeon).", "levels of the glass in the DFT code, once with HSE06 and twice with dielectric-dependent PBE0, 6 runs (105 atoms): 332 to 901 s each on 16 vCPUs (AMD EPYC, Intel Xeon).", "melt and quench of the insulator on the channel with PET-MAD, 10 runs (282 atoms): 708 to 1,618 s each on 16 vCPUs (AMD EPYC, Intel Xeon).", "r²SCAN relaxation of the stack in the DFT code, 10 runs (372 atoms): 332 to 1,210 s each on 16 vCPUs (AMD EPYC, Intel Xeon)."]}